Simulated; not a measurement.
{"formula": "Cu2Zn0.25Mg0.75SiS4", "space_group": "Pmn2_1", "property": "random alloy", "of": {"alloy": "Cu2Zn1-xMgxSiS4", "x": 0.75}, "method": {"name": "r²SCAN on a special quasirandom cell of 128 atoms, at 0 K and without the entropy of mixing; the gap is HSE06's without spin–orbit coupling, self-consistent on one k-point, plus what a dense mesh adds in the end members, and with degenerate band edges averaged", "program": "The DFT code, and icet 4.0 for the arrangement", "known_error": "In our tests on 80 compounds of Cu or Ag, HSE06 missed the measured gap by 0.35 eV on average, and was usually too narrow."}, "notes": ["A point with no name holds a band edge of an end member, and in the alloy may lie on a valley's slope.", "In our tests two codes' mixing energies differed by up to 1.3 meV per atom, which here would be 0.06 eV in the interaction parameter.", "The cell holds only 4 Zn atoms, so it is a rough stand-in for a random alloy, above all for the bowing.", "The distances are means over each shared site's 4 nearest atoms.", "Coordinates of k are in the reciprocal axes of the conventional cell."], "structure": {"cell": {"a": 7.485, "b": 6.407, "c": 6.155}, "sites": [["Cu", "4b", 0.248, 0.1755, 0], [{"Zn": 0.25, "Mg": 0.75}, "2a", 0, 0.3449, 0.4899], ["Si", "2a", 0, 0.6761, 0.9914], ["S", "2a", 0, 0.3578, 0.8851], ["S", "2a", 0, 0.6914, 0.3394], ["S", "4b", 0.2305, 0.837, 0.8697]], "relaxed_in": "r²SCAN", "starting_structure": "one between the relaxed Cu2ZnSiS4 and Cu2MgSiS4, both begun in the structure of Cu2ZnSiS4, which is a measured one from the Crystallography Open Database"}, "values": {"band_gap_eV": 2.92, "band_gap_with_spin_orbit_eV": 2.91, "gap_type": "direct", "valence_top_at": "Γ", "conduction_bottom_at": "Γ", "gaps_to_the_conduction_edge_at_other_points_eV": {"near k = (0, 0, 0.4)": 3.23, "near k = (0, 0, 0.22)": 3.32}, "bowing_at_this_x_eV": 0.25, "end_members_gaps_in_this_structure_eV": {"Cu2ZnSiS4": 2.67, "Cu2MgSiS4": 3.07}, "mixing_energy_meV_per_atom": 0.8, "interaction_parameter_eV_per_shared_site": 0.034, "formation_energy_eV_per_atom": -0.804, "density_g_per_cm3": 3.58, "volume_Å3_per_atom": 18.45, "volume_above_vegards_law_percent": 0.0, "mean_nearest_neighbour_distances_Å": {"Zn–S": 2.36, "Mg–S": 2.46}}, "ground_state": {"method": "r²SCAN", "program": "dft", "energy_above_hull_meV_per_atom": 3}, "notes_on_the_results": {"notes": ["The structure is the supercell's average, in Cu2ZnSiS4's symmetry, and the atoms lie up to 0.10 Å from its sites. A learned potential took the relaxation's first steps, and DFT finished it.", "The formation energy is relative to fcc Cu, hcp Mg, hcp Zn, diamond Si and orthorhombic S₈."]}, "run_times": {"this_property": ["r²SCAN single point, 2 runs (16 atoms): 17 s (150 k-points) and 30 s (36 k-points, spin-polarised) on 4 vCPUs (AMD EPYC).", "r²SCAN relaxation (16 atoms, 36 k-points, 4 steps): 11 s on 4 vCPUs (AMD EPYC).", "r²SCAN single point with band energies (16 atoms, 36 k-points, bands at 72 k-points): 8 s on 16 vCPUs (AMD EPYC).", "r²SCAN single point with band energies (16 atoms, 36 k-points, bands at 4 k-points): 16 s on 4 vCPUs (AMD EPYC).", "The learned potential PET-MAD, first guess at the structure, which DFT may not use (16 atoms): 14 s on 4 vCPUs (AMD EPYC).", "r²SCAN single point, 4 runs (16 atoms): from 23 s (36 k-points, spin-polarised) to 33 s (64 k-points) on 4 vCPUs (AMD EPYC), summing to 1.8 min.", "r²SCAN relaxation (16 atoms, 36 k-points, 5 steps): 21 s on 4 vCPUs (AMD EPYC).", "r²SCAN relaxation (128 atoms, 2×2×2 k-mesh, 4 steps): 1.9 min on 16 vCPUs (AMD EPYC).", "r²SCAN single point with band energies, 2 runs: 12 s (16 atoms, 36 k-points, bands at 72 k-points) and 47 s (128 atoms, 1 k-point, bands at 4 k-points) on 16 vCPUs (AMD EPYC).", "r²SCAN single point with band energies, 3 runs (16 atoms, bands at 4 k-points): from 9 s to 14 s (both of those: 8 k-points) on 4 vCPUs (AMD EPYC), summing to 36 s.", "The learned potential PET-MAD, relaxations of the shaken end members, with the choice of their supercell (128 atoms): 54 s on 4 vCPUs (AMD EPYC).", "HSE06 single point with band energies, 4 runs (16 atoms, bands at 4 k-points): from 26 s to 40 s (both of those: 36 k-points) on 16 vCPUs (AMD EPYC), summing to 2.1 min.", "icet and the learned potential PET-MAD, search for a special quasirandom structure, and its relaxation to start DFT from (128 atoms): 46 s on 4 vCPUs (AMD EPYC).", "r²SCAN+SOC single point with band energies, 2 runs (16 atoms, 8 k-points, bands at 4 k-points): 27 to 36 s each on 4 vCPUs (AMD EPYC).", "HSE06 single point with unfolded bands (128 atoms, 1 k-point, bands at 4 k-points): 50 min on 32 vCPUs (AMD EPYC).", "Together these used 28 vCPU-hours.", "Its runs, timed or not, include those on its pure end members."]}}